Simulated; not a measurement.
{"formula": "Hf4GaSb", "space_group": "P4/mcc", "property": "relaxed structure and formation energy", "method": {"name": "r²SCAN", "program": "dft", "known_error": "On alloys and other crystals with few anions or none in our tests, it missed measured formation enthalpies by 0.05 eV per atom and volumes by 1.5% on average. Its competing phases and elements may have used any of our builds. Put on one zero, their energies agreed within 0.13 meV per atom in nine of ten, but about one magnetic run in fifty ended in another state."}, "notes": ["A learned potential took the relaxation's first steps, and DFT finished it. No distortion of lower symmetry was looked for, except any that an order of spins or orbitals brings, so the crystal may be unstable against one.", "The values with spin–orbit coupling rest on a further run, with no atom moved. All the others leave it out.", "The hull is built from a list of measured and predicted phases of these elements, in the same method. Most of those were relaxed by a learned potential and then loosely by DFT, which in a few left the potential's cell as it was.", "In our tests the cohesive energies of 22 transition metals missed by 0.4 eV per atom on average, and a compound carries its elements' errors in proportion.", "The states at the Fermi level are averaged over about 0.1 eV.", "The formation energy is relative to hcp Hf, α-Ga and rhombohedral Sb.", "Our list of phases has no other structure of this formula, so none was compared."], "values": {"formation_energy_eV_per_atom": -0.472, "energy_above_hull_meV_per_atom": 73, "cohesive_energy_eV_per_atom": 5.61, "band_gap_eV": 0.0, "states_at_fermi_level_per_eV_per_atom": 0.39, "unenhanced_sommerfeld_coefficient_mJ_per_K2_per_mol_of_atoms": 0.92, "density_g_per_cm3": 12.08, "volume_Å3_per_atom": 20.74, "magnetic_order": "none", "formation_energy_with_spin_orbit_eV_per_atom": -0.471, "band_gap_with_spin_orbit_eV": 0.0, "states_at_fermi_level_with_spin_orbit_per_eV_per_atom": 0.4, "dimensions_of_bonding": 3, "is_polar": false, "nearest_neighbours_Å": {"Ga–Ga": 2.76, "Sb–Sb": 2.76, "Hf–Ga": 2.82}, "neighbours": {"Hf": "2 Ga at 2.82 Å, 11 Hf (1 at 2.91 and 10 at 3.32 to 3.72 Å) and 2 Sb at 2.97 Å", "Ga": "2 Ga at 2.76 Å and 8 Hf at 2.82 Å", "Sb": "2 Sb at 2.76 Å and 8 Hf at 2.97 Å"}, "lowest_mixture_of_other_formulas": [{"formula": "Hf6GaSb2", "space_group": "P-62m", "share_of_atoms": 0.75, "formation_energy_eV_per_atom": -0.571, "structure_is_from": "Alexandria"}, {"formula": "Hf2Ga", "space_group": "I4/mcm", "share_of_atoms": 0.25, "formation_energy_eV_per_atom": -0.466, "structure_is_from": "the Materials Project"}], "energy_above_that_mixture_meV_per_atom": 73}, "structure": {"cell": {"a": 6.718, "c": 5.515}, "sites": [["Hf", "8m", 0.1434, 0.3375, 0], ["Ga", "2a", 0, 0, 0.25], ["Sb", "2c", 0.5, 0.5, 0.25]], "relaxed_in": "r²SCAN", "before_relaxation": {"source": "a calculated one from the Alexandria database", "space_group": "P4/mcc", "cell": {"a": 6.739, "c": 5.557}, "sites": [["Hf", "8m", 0.1437, 0.3381, 0], ["Ga", "2a", 0, 0, 0.25], ["Sb", "2c", 0.5, 0.5, 0.25]]}}, "notes_on_the_results": {"notes": ["No lower state came from starting with parallel spins."]}, "run_times": {"relaxation_and_ground_state": ["The learned potential PET-MAD, first guess at the structure, which DFT may not use (12 atoms): 14 s on 4 vCPUs (AMD EPYC).", "r²SCAN single point, 5 runs (12 atoms): from 19 s (128 k-points, light settings) to 33 s (128 k-points, spin-polarised, light settings) on 4 vCPUs (Intel Xeon), summing to 2.2 min.", "r²SCAN relaxation, 2 runs (12 atoms): 17 s (144 k-points, 5 steps) and 28 s (360 k-points, 4 steps) on 16 vCPUs (Intel Xeon).", "r²SCAN single point with band energies (12 atoms, 160 k-points, bands at 108 k-points): 19 s on 16 vCPUs (Intel Xeon).", "r²SCAN single point with density of states (12 atoms, 108 k-points, 864-point k-mesh for the density of states): 30 s on 16 vCPUs (Intel Xeon).", "r²SCAN+SOC single point with density of states (12 atoms, 108 k-points, 864-point k-mesh for the density of states): 64 s on 16 vCPUs (Intel Xeon).", "Together these used 52 vCPU-minutes."]}}